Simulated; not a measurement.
{"formula": "Ba2Sn3O8", "space_group": "C2/m", "property": "phonon spectrum", "method": {"name": "harmonic phonons by finite displacements in r²SCAN", "program": "The DFT code for the forces and phonopy 4.13 for the interpolation, with our own scripts for the force constants and sums", "known_error": "In our tests of r²SCAN on insulators without moments, the highest optical frequency at Γ, without any longitudinal shift, was typically 1.3% from the measured one (91 crystals) and the entropy at 298 K 1.2% (62), with nine in ten within about 6 and 4%, but one soft polar mode was 30% too low."}, "notes": ["The force constants are from frozen waves at 6 distinct wavevectors, on a superlattice that is at least 10 Å across.", "The LO–TO splitting is from Born charges and ε∞ found by perturbation theory with r²SCAN.", "The optical frequencies at Γ are without the shift of the longitudinal modes.", "The sums over the modes are given whether or not the crystal survives to each temperature, and leave out anharmonicity and thermal expansion.", "An instability between the calculated wavevectors could be missed, as could a weak one to a uniform strain.", "The Debye temperature is that of a Debye spectrum with the same mean frequency, and can lie far from the usual one, which rests on the sound waves.", "The dispersion's lines are in the reciprocal axes of the conventional cell, and run from Γ up to the wave that doubles the primitive cell. A point with * is interpolated, which is least sure for the lowest branches, and can make a real mode imaginary. At ζ = 0 the longitudinal modes have their shift for that direction.", "Wavevectors q are in the reciprocal axes of the conventional cell.", "The values leave out spin–orbit coupling.", "The remaining notes are on the crystal's structure and ground state.", "The gap in r²SCAN is typically 20 to 30% too narrow, by our tests."], "structure": {"cell": {"a": 12.628, "b": 6.49, "c": 5.475, "beta": 110.01}, "sites": [["Ba", "4i", 0.2822, 0, 0.832], ["Sn", "2a", 0, 0, 0], ["Sn", "4h", 0, 0.2594, 0.5], ["O", "4i", 0.0914, 0, 0.4031], ["O", "4i", 0.3966, 0, 0.5215], ["O", "8j", 0.0929, 0.2169, 0.8853]], "relaxed_in": "r²SCAN", "starting_structure": "a calculated one, made by putting other elements into a structure from the Materials Project or the Crystallography Open Database and relaxing it with the learned potential PET-OMat"}, "values": {"has_imaginary_modes": false, "highest_frequency_cm-1": 634, "optical_frequencies_at_gamma_cm-1": [94, 99, 105, 110, 111, 132, 138, 143, 163, 179, 218, 224, 263, 263, 270, 294, 313, 324, 334, 346, 349, 385, 427, 445, 464, 465, 491, 493, 523, 527, 533, 544, 565, 595, 599, 619], "highest_longitudinal_frequency_at_gamma_cm-1": 634, "frequencies_at_zone_boundary_cm-1": {"q = (1, 0, 0)": [44, 55, 74, 86, 98, 108, 111, 119, 125, 143, 150, 157, 180, 208, 221, 256, 269, 269, 292, 310, 317, 343, 347, 349, 382, 424, 448, 455, 492, 493, 523, 528, 541, 543, 563, 566, 602, 621, 629], "q = (1/2, 1/2, 1/2)": [51, 72, 83, 90, 93, 103, 111, 118, 133, 146, 151, 180, 189, 210, 236, 237, 253, 254, 294, 302, 304, 339, 348, 382, 427, 435, 448, 475, 483, 495, 496, 520, 550, 550, 565, 575, 598, 602, 627], "q = (1/2, 1/2, 0)": [55, 67, 68, 91, 95, 105, 109, 115, 137, 146, 161, 163, 170, 206, 213, 249, 263, 277, 289, 316, 323, 340, 345, 373, 410, 441, 463, 477, 489, 491, 506, 525, 541, 563, 566, 584, 587, 596, 622], "q = (1, 0, 1/2)": [62, 66, 72, 91, 94, 102, 108, 109, 130, 133, 141, 180, 195, 204, 216, 223, 255, 287, 292, 296, 321, 333, 350, 369, 409, 438, 441, 465, 488, 501, 501, 510, 537, 541, 570, 573, 590, 625, 628], "q = (0, 0, 1/2)": [75, 79, 86, 94, 98, 99, 105, 118, 121, 128, 144, 180, 198, 208, 212, 237, 250, 283, 291, 294, 315, 338, 346, 360, 410, 433, 442, 478, 499, 502, 510, 529, 540, 560, 568, 568, 583, 612, 626]}, "dispersion_cm-1": {"(ζ, 0, 0)": {"ζ = 0": [0, 0, 0, 94, 99, 105, 111, 111, 135, 138, 163, 179, 186, 218, 224, 263, 263, 270, 295, 313, 326, 334, 348, 349, 385, 427, 445, 465, 468, 493, 523, 527, 533, 544, 565, 571, 599, 619, 634], "ζ = 1/2*": [25, 35, 68, 88, 97, 105, 105, 109, 134, 140, 160, 173, 180, 213, 222, 260, 266, 270, 294, 311, 320, 341, 347, 348, 384, 426, 446, 458, 482, 493, 523, 528, 536, 545, 566, 568, 600, 620, 632], "ζ = 1": [44, 55, 74, 86, 98, 108, 111, 119, 125, 143, 150, 157, 180, 208, 221, 256, 269, 269, 292, 310, 317, 343, 347, 349, 382, 424, 448, 455, 492, 493, 523, 528, 541, 543, 563, 566, 602, 621, 629]}, "(0, ζ, 0)": {"ζ = 0": [0, 0, 0, 94, 101, 105, 110, 111, 132, 138, 143, 163, 189, 218, 224, 263, 270, 271, 294, 313, 324, 334, 346, 385, 416, 427, 464, 465, 491, 493, 495, 527, 533, 544, 565, 595, 599, 602, 619], "ζ = 1/2*": [56, 60, 81, 87, 90, 101, 110, 114, 140, 151, 158, 161, 171, 206, 213, 249, 262, 277, 289, 317, 321, 340, 346, 372, 413, 441, 470, 470, 483, 497, 504, 526, 541, 559, 570, 585, 587, 596, 622], "ζ = 1": [44, 55, 74, 86, 98, 108, 111, 119, 125, 143, 150, 157, 180, 208, 221, 256, 269, 269, 292, 310, 317, 343, 347, 349, 382, 424, 448, 455, 492, 493, 523, 528, 541, 543, 563, 566, 602, 621, 629]}, "(0, 0, ζ)": {"ζ = 0": [0, 0, 0, 94, 99, 105, 111, 116, 135, 138, 147, 163, 179, 218, 224, 263, 267, 270, 306, 313, 327, 334, 349, 374, 385, 427, 445, 465, 487, 493, 523, 523, 527, 533, 565, 595, 599, 619, 631], "ζ = 1/4*": [45, 46, 77, 93, 94, 105, 107, 123, 130, 137, 139, 152, 187, 223, 229, 240, 257, 280, 300, 302, 320, 339, 349, 362, 412, 421, 439, 478, 486, 498, 518, 523, 532, 545, 568, 585, 596, 615, 627], "ζ = 1/2": [75, 79, 86, 94, 98, 99, 105, 118, 121, 128, 144, 180, 198, 208, 212, 237, 250, 283, 291, 294, 315, 338, 346, 360, 410, 433, 442, 478, 499, 502, 510, 529, 540, 560, 568, 568, 583, 612, 626]}}, "density_of_states": {"bin_width_cm-1": 40, "percent_of_modes": [1, 6, 13, 9, 4, 6, 6, 7, 6, 3, 5, 5, 8, 7, 8, 5]}, "mean_frequency_cm-1": 320, "mean_frequency_by_element_cm-1": {"Ba": 108, "Sn": 204, "O": 417}, "debye_temperature_of_the_mean_frequency_K": 615, "widest_gap_cm-1": 0, "zero_point_energy_meV_per_atom": 59.6, "vibrational_free_energy_meV_per_atom": {"50 K": 59, "100 K": 57, "200 K": 46, "298 K": 27, "600 K": -69, "1000 K": -253}, "vibrational_entropy_J_per_K_mol_atoms": {"50 K": 2.0, "100 K": 6.5, "200 K": 15.1, "298 K": 22.3, "600 K": 37.7, "1000 K": 49.9}, "isochoric_heat_capacity_J_per_K_mol_atoms": {"50 K": 4.1, "100 K": 9.0, "200 K": 16.1, "298 K": 19.9, "600 K": 23.4, "1000 K": 24.4}, "isochoric_specific_heat_at_298_K_J_per_g_K": 0.34, "mean_on_site_force_constant_N_per_m": {"Ba": 114, "Sn": 403, "O": 184}, "rms_displacement_along_one_axis_at_298_K_Å": {"Ba": 0.086, "Sn": 0.07, "O": 0.089}, "rms_displacement_along_one_axis_at_0_K_Å": {"Ba": 0.036, "Sn": 0.032, "O": 0.057}, "rms_displacement_by_axis_at_298_K_Å": {"Ba": {"a": 0.081, "b": 0.087, "c": 0.09}, "Sn": {"a": 0.076, "b": 0.067, "c": 0.065}, "O": {"a": 0.091, "b": 0.088, "c": 0.087}}}, "ground_state": {"method": "r²SCAN", "program": "dft", "energy_above_hull_meV_per_atom": 46, "magnetic_order": "none"}, "notes_on_the_results": {"notes": ["The zone's boundary is listed only where a wave doubles the cell. The softest mode there has 69% of its kinetic energy on Sn and 21% on O, and moves the atoms mostly along b.", "The spectrum has no gap wider than 6 cm⁻¹."]}, "run_times": {"this_property": ["r²SCAN single point, 27 runs (13 atoms, 96 k-points): 15 to 27 s each on 4 vCPUs (AMD EPYC), summing to 10 min.", "r²SCAN single point, 79 runs (26 atoms, 48 k-points): 11 to 24 s each on 16 vCPUs, summing to 21 min.", "r²SCAN DFPT permittivity and Born charges with their ground state (13 atoms, 48 k-points, further k-points of its own for the field's response): 17 s on 4 vCPUs (AMD EPYC 9R45).", "phonopy, phonon spectrum and thermal properties from given force constants (13 atoms): 4 s on 4 vCPUs (AMD EPYC).", "phonopy, phonon density of states from given force constants (13 atoms): 2 s on 4 vCPUs (AMD EPYC).", "phonopy, phonon dispersion from given force constants (13 atoms): 1 s on 4 vCPUs (AMD EPYC).", "Together these used 6.2 vCPU-hours."]}}